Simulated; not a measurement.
{"formula": "C2H5F6N2Sb", "space_group": "P2_1/c", "property": "Mössbauer parameters", "of": {"nucleus": "121Sb"}, "method": {"name": "r²SCAN+rVV10", "program": "dft", "known_error": "In our tests its isomer shifts missed 16 measured ones by 0.5 mm/s on average, and its quadrupole couplings missed 83 measured ones of various elements, three of them Sb's, by 10% in the median."}, "notes": ["The parameters are for atoms at rest. Velocities are for the γ ray of 37.13 keV. The coupling is eQVzz, for the ground level's tabulated quadrupole moment Q of −543 mb (Stone, IAEA, INDC(NDS)-0833, 2021).", "The isomer shift is against InSb, from the density at the nucleus by a straight line that is fitted to the measured shifts of 16 sites. In our tests that line put InSb itself at +0.47 mm/s, and not at zero. How well it ranks similar crystals hasn't been tested.", "Spin–orbit coupling is left out, which can move the gradients at and beside Sb. In our tests it moved some heavy elements' by next to nothing, and Bi's in Bi₂Se₃ by over half.", "Where the asymmetry is near 1, the signs and Vzz's axis say little.", "The remaining notes are on the crystal's structure and ground state.", "In a crystal of molecules, the gap in r²SCAN+rVV10 was typically 35 to 45% narrower than by G₀W₀ in our tests."], "values": {"sites": {"Sb": {"isomer_shift_mm_per_s": 10.03, "quadrupole_coupling_mm_per_s": 0.39, "Vzz_1e21_V_per_m2": -0.88, "asymmetry": 0.83, "Vzz_axis": "at 35° to its shortest bond (to F)"}}}, "structure": {"cell": {"a": 7.505, "b": 9.325, "c": 9.805, "beta": 99.55}, "sites": [["Sb", "4e", 0.2127, 0.178, 0.4383], ["C", "4e", 0.2621, 0.7179, 0.8046], ["C", "4e", 0.3127, 0.6452, 0.6861], ["N", "4e", 0.3071, 0.6268, 0.3024], ["N", "4e", 0.3555, 0.5882, 0.5927], ["H", "4e", 0.1179, 0.7057, 0.8052], ["H", "4e", 0.2107, 0.5706, 0.2376], ["H", "4e", 0.3171, 0.5864, 0.402], ["H", "4e", 0.3355, 0.6704, 0.8991], ["H", "4e", 0.4297, 0.6109, 0.2716], ["F", "4e", 0.0026, 0.2477, 0.4979], ["F", "4e", 0.0688, 0.0811, 0.2886], ["F", "4e", 0.2145, 0.157, 0.8267], ["F", "4e", 0.209, 0.0096, 0.546], ["F", "4e", 0.3621, 0.2323, 0.088], ["F", "4e", 0.4237, 0.1063, 0.3767]], "relaxed_in": "r²SCAN+rVV10", "starting_structure": "a measured one from the Crystallography Open Database"}, "ground_state": {"method": "r²SCAN+rVV10", "program": "dft", "energy_above_hull_meV_per_atom": 142, "magnetic_order": "none"}, "notes_on_the_results": {"notes": ["By Löwdin's projections, Sb's valence shell holds 0.87 s and 1.46 p electrons, of which the p orbital along the axis of Vzz holds 0.49 electrons, and the two across it 0.49 each on average. These counts move charge from anions to cations, so they compare only between sites with like neighbours, and to about 0.03 electron. In our tests an imbalance of under 0.2 electron followed the gradient poorly. In a few test crystals an s electron was worth about −19 mm/s of shift, and a p electron +1.", "The remaining notes are on the crystal's structure and ground state.", "Its volume ends 7% smaller than in the measured structure from which it began. The calculation leaves out thermal and zero-point expansion."]}, "run_times": {"this_property": ["r²SCAN+rVV10 single point with electric field gradients (64 atoms, 60 k-points): 17 s on 16 vCPUs (AMD EPYC).", "r²SCAN+rVV10 single point (64 atoms, 60 k-points): 32 s on 16 vCPUs (Intel Xeon).", "Together these used 13 vCPU-minutes."]}}